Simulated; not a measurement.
{"formula": "GdOsRhSi2", "space_group": "I-4m2", "property": "electric field gradients and quadrupole couplings", "method": {"name": "r²SCAN", "program": "dft", "known_error": "These runs use the DFT code's usual PAW data, as the ground state did."}, "notes": ["The gradients are for atoms at rest. Vzz is the tensor's principal value of largest size. A coupling is the size of eQVzz/h, for the isotope's tabulated quadrupole moment Q (Stone, IAEA, INDC(NDS)-0833, 2021).", "Spin–orbit coupling is left out, which can move the gradients at and beside Gd and Os. In our tests it moved some heavy elements' by next to nothing, and Bi's in Bi₂Se₃ by over half.", "The gradient at Gd is less sure than the known error says: in our tests on three metals, Gd's was 0.4 to 1.6 times the measured one.", "We haven't compared a gradient at Os with measurement, so the known error doesn't cover it.", "The gradients are those of the magnetic state, whose order, uneven filling of the orbitals or slight distortion can give a site a gradient or an asymmetry that the structure's symmetry forbids. Where it makes a site's atoms differ, the largest is given. An NQR line leaves out the hyperfine field of that order, which would split it.", "The remaining notes are on the crystal's structure and ground state.", "r²SCAN can choose the wrong magnetic order in a metal."], "caution": "Some of these results are doubtful; see the notes after them.", "structure": {"cell": {"a": 4.127, "c": 9.787}, "sites": [["Gd", "2a", 0, 0, 0], ["Os", "2c", 0, 0.5, 0.25], ["Rh", "2d", 0, 0.5, 0.75], ["Si", "4e", 0, 0, 0.3719]], "relaxed_in": "r²SCAN", "starting_structure": "a calculated one from the Open Quantum Materials Database"}, "values": {"sites": {"Gd": {"Vzz_1e21_V_per_m2": -13.6, "asymmetry": 0.0, "isotope": "155Gd", "quadrupole_coupling_size_MHz": 417, "highest_NQR_line_MHz": 209}, "Os": {"Vzz_1e21_V_per_m2": 4.96, "asymmetry": 0.0, "Vzz_axis": "along c", "isotope": "189Os", "quadrupole_coupling_size_MHz": 103, "highest_NQR_line_MHz": 51.6}, "Rh": {"Vzz_1e21_V_per_m2": 3.24, "asymmetry": 0.0}, "Si": {"Vzz_1e21_V_per_m2": -1.97, "asymmetry": 0.53}}}, "ground_state": {"method": "r²SCAN", "program": "dft", "energy_above_hull_meV_per_atom": 0, "magnetic_order": "antiferromagnetic"}, "notes_on_the_results": {"notes": ["By Löwdin's projections in the DFT code, Os's d orbitals hold 7.25 electrons, and dxy + dx²−y² − (dxz + dyz)/2 − dz² is −0.13, with z along the axis of Vzz. These counts move charge from anions to cations, so they compare only between sites with like neighbours, and to about 0.03 electron. A positive imbalance makes Vzz more positive, but uneven p orbitals, which aren't counted, often outweigh it.", "At Gd, Rh and Si, a coarser mesh of k-points may change the gradient by up to a quarter, or by 0.04 × 10²¹ V/m² where it is small."]}, "run_times": {"this_property": ["r²SCAN single point with electric field gradients (10 atoms, 2,688 k-points, spin-polarised): 2.8 min on 16 vCPUs (Intel Xeon).", "r²SCAN single point with electric field gradients on a coarser k-mesh as a check (10 atoms, 1,152 k-points, spin-polarised): 42 s on 16 vCPUs (Intel Xeon).", "r²SCAN single point (10 atoms, 576 k-points, spin-polarised): 55 s on 16 vCPUs (AMD EPYC).", "Together these used 70 vCPU-minutes."]}}